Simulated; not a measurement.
{"formula": "Li2SiF6", "space_group": "P321", "property": "Raman spectrum", "method": {"name": "harmonic modes at Γ, from force constants, Born charges and Raman tensors by perturbation theory in r²SCAN, with Placzek's formula for a powder's areas at 532 nm and 300 K, off resonance", "program": "The DFT code, with our own scripts for the modes, their symmetries and their areas", "known_error": "In our tests on 40 insulators, half of 110 measured Raman lines were met within 1.4%, and nine in ten within 7%; the line of largest area was the one that is measured strongest in 8 of 10 crystals (whose spectra we took from memory), and no efficiency was set against a measured one."}, "notes": ["Strongest means of largest area. Widths aren't calculated, and a narrow line may stand taller.", "Only a few kinds of bond are examined in naming a mode's motion, so it may also stretch others.", "The remaining notes are on the crystal's structure and ground state.", "The gap of a halide in r²SCAN is typically 25 to 35% too narrow, by our tests."], "structure": {"cell": {"a": 8.164, "c": 4.505}, "sites": [["Li", "3e", 0.3681, 0, 0], ["Li", "3f", 0.7028, 0, 0.5], ["Si", "1a", 0, 0, 0], ["Si", "2d", "1/3", "2/3", 0.5114], ["F", "6g", 0.0943, 0.197, 0.7869], ["F", "6g", 0.1372, 0.5823, 0.7261], ["F", "6g", 0.2261, 0.4697, 0.2972]], "relaxed_in": "r²SCAN", "starting_structure": "a calculated one from the Materials Project"}, "values": {"lines_allowed_by_symmetry": 38, "strongest_line_cm-1": 662, "strongest_line_percent_of_area": 62, "strongest_line_efficiency_1e-9_per_cm_per_sr": 14, "total_efficiency_1e-9_per_cm_per_sr": 22, "lines": [{"frequency_cm-1": 101, "symmetry": "A1", "area_percent_of_strongest": "<1", "kinetic_energy_and_motion": "F 82%, Si 18%; shifts SiF₆ groups"}, {"frequency_cm-1": 112, "symmetry": "E", "area_percent_of_strongest": "<1", "kinetic_energy_and_motion": "F 97%; turns SiF₆ groups"}, {"frequency_cm-1": 133, "symmetry": "A1", "area_percent_of_strongest": "<1", "kinetic_energy_and_motion": "F 94%; turns SiF₆ groups"}, {"frequency_cm-1": 138, "symmetry": "E", "area_percent_of_strongest": "<1", "kinetic_energy_and_motion": "F 89%; turns SiF₆ groups"}, {"frequency_cm-1": 147, "symmetry": "E", "area_percent_of_strongest": "<1", "kinetic_energy_and_motion": "F 82%, Si 16%; shifts SiF₆ groups"}, {"frequency_cm-1": 152, "symmetry": "E", "area_percent_of_strongest": "<1", "kinetic_energy_and_motion": "F 77%, Si 20%; shifts SiF₆ groups"}, {"frequency_cm-1": 159, "symmetry": "E", "area_percent_of_strongest": "<1", "kinetic_energy_and_motion": "F 99%; turns SiF₆ groups"}, {"frequency_cm-1": 226, "symmetry": "E", "area_percent_of_strongest": "<1", "kinetic_energy_and_motion": "Li 92%"}, {"frequency_cm-1": 272, "symmetry": "A1", "area_percent_of_strongest": "<1", "kinetic_energy_and_motion": "F 60%, Li 40%; bends SiF₆ groups"}, {"frequency_cm-1": 277, "symmetry": "E", "area_percent_of_strongest": "<1", "kinetic_energy_and_motion": "F 83%, Li 16%; bends SiF₆ groups"}, {"frequency_cm-1": 282, "symmetry": "E", "area_percent_of_strongest": "<1", "kinetic_energy_and_motion": "F 74%, Li 25%; bends SiF₆ groups"}, {"frequency_cm-1": 294, "symmetry": "E", "area_percent_of_strongest": "<1", "kinetic_energy_and_motion": "F 83%, Li 17%; bends SiF₆ groups"}, {"frequency_cm-1": 304, "symmetry": "E", "area_percent_of_strongest": "<1", "kinetic_energy_and_motion": "Li 59%, F 38%"}, {"frequency_cm-1": 311, "symmetry": "E", "area_percent_of_strongest": "<1", "kinetic_energy_and_motion": "Li 83%, F 16%"}, {"frequency_cm-1": 314, "symmetry": "A1", "area_percent_of_strongest": "<1", "kinetic_energy_and_motion": "F 59%, Li 41%; bends SiF₆ groups"}, {"frequency_cm-1": 318, "symmetry": "E", "area_percent_of_strongest": "<1", "kinetic_energy_and_motion": "Li 79%, F 20%"}, {"frequency_cm-1": 323, "symmetry": "A1", "area_percent_of_strongest": "<1", "kinetic_energy_and_motion": "F 81%, Li 19%; bends SiF₆ groups"}, {"frequency_cm-1": 335, "symmetry": "E", "area_percent_of_strongest": "<1", "kinetic_energy_and_motion": "Li 71%, F 27%"}, {"frequency_cm-1": 371, "symmetry": "E", "area_percent_of_strongest": "<1", "kinetic_energy_and_motion": "Li 76%, F 23%"}, {"frequency_cm-1": 406, "symmetry": "E", "area_percent_of_strongest": 5, "kinetic_energy_and_motion": "F 96%; bends SiF₆ groups"}, {"frequency_cm-1": 408, "symmetry": "E", "area_percent_of_strongest": 2, "kinetic_energy_and_motion": "F 96%; bends SiF₆ groups"}, {"frequency_cm-1": 415, "symmetry": "A1", "area_percent_of_strongest": 5, "kinetic_energy_and_motion": "F 100%; bends SiF₆ groups"}, {"frequency_cm-1": 416, "symmetry": "E", "area_percent_of_strongest": 3, "kinetic_energy_and_motion": "F 87%; bends SiF₆ groups"}, {"frequency_cm-1": 418, "symmetry": "A1", "area_percent_of_strongest": 2, "kinetic_energy_and_motion": "F 74%, Li 26%; bends SiF₆ groups"}, {"frequency_cm-1": 447, "symmetry": "A1", "area_percent_of_strongest": "<1", "kinetic_energy_and_motion": "Li 57%, F 43%"}, {"frequency_cm-1": 460, "symmetry": "A1", "area_percent_of_strongest": "<1", "kinetic_energy_and_motion": "F 70%, Si 23%; bends SiF₆ groups"}, {"frequency_cm-1": 483, "symmetry": "E", "area_percent_of_strongest": 2, "kinetic_energy_and_motion": "F 87%; stretches Si–F antisymmetrically"}, {"frequency_cm-1": 490, "symmetry": "E", "area_percent_of_strongest": 8, "kinetic_energy_and_motion": "F 90%; stretches Si–F antisymmetrically"}, {"frequency_cm-1": 495, "symmetry": "E", "area_percent_of_strongest": 8, "kinetic_energy_and_motion": "F 94%; stretches Si–F antisymmetrically"}, {"frequency_cm-1": 501, "symmetry": "E", "area_percent_of_strongest": 1, "kinetic_energy_and_motion": "F 79%, Si 16%; bends SiF₆ groups"}, {"frequency_cm-1": 525, "symmetry": "E", "area_percent_of_strongest": 3, "kinetic_energy_and_motion": "F 91%"}, {"frequency_cm-1": 537, "symmetry": "E", "area_percent_of_strongest": "<1", "kinetic_energy_and_motion": "F 83%; bends SiF₆ groups"}, {"frequency_cm-1": 662, "symmetry": "A1", "area_percent_of_strongest": 100, "kinetic_energy_and_motion": "F 99%; stretches Si–F symmetrically"}, {"frequency_cm-1": 677, "symmetry": "A1", "area_percent_of_strongest": 15, "kinetic_energy_and_motion": "F 92%; stretches Si–F"}, {"frequency_cm-1": 701, "symmetry": "A1", "area_percent_of_strongest": "<1", "kinetic_energy_and_motion": "Si 50%, F 47%; stretches Si–F antisymmetrically"}, {"frequency_cm-1": 717, "symmetry": "E", "area_percent_of_strongest": "<1", "kinetic_energy_and_motion": "Si 59%, F 40%; stretches Si–F antisymmetrically"}, {"frequency_cm-1": 796, "symmetry": "E", "area_percent_of_strongest": "<1", "kinetic_energy_and_motion": "Si 62%, F 33%; stretches Si–F antisymmetrically"}, {"frequency_cm-1": 802, "symmetry": "E", "area_percent_of_strongest": "<1", "kinetic_energy_and_motion": "Si 62%, F 33%; stretches Si–F antisymmetrically"}], "optical_modes_by_where_symmetry_allows_them": {"Raman": "12A1", "infrared": "14A2", "Raman and infrared": "26E"}, "mean_electronic_permittivity": 1.93}, "ground_state": {"method": "r²SCAN", "program": "dft", "energy_above_hull_meV_per_atom": 0, "magnetic_order": "none"}, "notes_on_the_results": {"notes": ["In the vibration at 662 cm⁻¹, with the largest move of an atom taken as 0.1 Å, the first-order changes of length include +0.03 to +0.10 Å for Si–F (1.69 to 1.70 Å long) and −0.09 to +0.01 Å for Li–F (1.93 to 2.13 Å long, and changing most at 1.97).", "For the three strongest lines, the sites with at least 15% of the kinetic energy are: F2 (50%) and F3 (44%) in the A1 line at 662 cm⁻¹; F1 (83%) in the A1 line at 677 cm⁻¹; F2 (44%), F1 (25%) and F3 (21%) in the E line at 490 cm⁻¹. An element's sites are numbered in the structure's order.", "Polar modes are given at their transverse frequencies, with only the Raman area that is scattered within about 15 cm⁻¹ of those. Their longitudinal and oblique waves scatter at other frequencies, up to 847 cm⁻¹, and are left out of the lines, the total and the shares.", "A separate calculation of its harmonic spectrum, by frozen waves, found no imaginary mode at its own wavevectors."]}, "run_times": {"this_property": ["r²SCAN DFPT Γ-point phonons, permittivity and Born charges with their ground state (27 atoms, 36 k-points, further k-points of its own for the field's response): 52 s on 16 vCPUs (AMD EPYC).", "r²SCAN DFPT Raman tensors and χ⁽²⁾ with their ground state (27 atoms, 16 k-points, 45-point k-mesh for the density and further k-points of its own for the field's response): 28 s on 16 vCPUs (AMD EPYC).", "Together these used 21 vCPU-minutes."]}}